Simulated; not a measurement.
{"formula": "FeCl2", "space_group": "R-3m", "property": "permittivity and refractive index", "units": {}, "notes": ["The starting structure is a calculated one from the Materials Project, with 3 atoms in the primitive cell.", "The ground states with a U are in r²SCAN+U+rVV10 (U = 2.5 eV on Fe).", "Each ground state has the lowest of a few collinear magnetic orders, which needn't be the real crystal's.", "A method without structure_from relaxed the crystal itself. Its time sums all of its runs on this crystal, with any search of magnetic orders. A method with structure_from starts from that ground state, whose runs its time leaves out, and so does one with relaxed_again_from, which then relaxes the crystal by its own method. Runs on elements and free atoms, which many crystals share, are mostly left out too. Machines differ, so like runs' times can differ severalfold. K-points are counted before symmetry."], "calculated": {"meta-GGAs": [{"method": "r²SCAN+D4, with HSE06's ε∞", "program": "our DFT code", "structure_from": "r²SCAN+D4", "calculation": "the dielectric response", "magnetic_order_of_its_ground_state": "antiferromagnetic, undecided", "values": {"static permittivity": 6.18}, "details": {"static permittivity": "a mean over directions, with 7.64 along a and 3.27 along c of the calculated R-3m cell"}, "vCPU_hours": 51, "longest_run": "Our DFT code, r²SCAN+D4 single point with Berry-phase polarisation (12 atoms, 6×6×6 k-mesh, spin-polarised): 31 min on 16 vCPUs (Intel Xeon)", "time_is_shared_with": ["HSE06"]}], "functionals with a Hubbard U": [{"method": "PBEsol+U", "program": "our DFT code", "relaxed_again_from": "r²SCAN+U+rVV10", "calculation": "the dielectric response", "magnetic_order_of_its_ground_state": "antiferromagnetic", "qualified_as": {"static permittivity": "on the crystal relaxed again in that, with a U of 3.5 eV on Fe; relaxed again into space group R-3m", "electronic permittivity": "on the crystal relaxed again in that, with a U of 3.5 eV on Fe; relaxed again into space group R-3m", "refractive index": "of the electrons alone, at long wavelengths, on the crystal relaxed again in that, with a U of 3.5 eV on Fe; relaxed again into space group R-3m", "birefringence": "of the electrons alone, at long wavelengths, on the crystal relaxed again in that, with a U of 3.5 eV on Fe; relaxed again into space group R-3m; in size"}, "values": {"static permittivity": 6.03, "electronic permittivity": 3.41, "refractive index": 1.85, "birefringence": 0.3}, "details": {"static permittivity": "a mean over directions, with 6.93 along a, 8.01 across it in the plane of a and b, and 3.14 normal to that of the calculated C2/m cell", "electronic permittivity": "a mean over directions, with 3.7 along a, 3.81 across it in the plane of a and b, and 2.73 normal to that of the calculated C2/m cell", "refractive index": "a mean over directions, with 1.92 along a, 1.95 across it in the plane of a and b, and 1.65 normal to that of the calculated C2/m cell"}, "vCPU_hours": 1.2, "longest_run": "Our DFT code, PBEsol+U DFPT Γ-point phonons, permittivity and Born charges with their ground state (6 atoms, 120 k-points, 320-point k-mesh for the field's response in a reduced basis, spin-polarised): 3.2 min on 16 vCPUs (AMD EPYC)", "notes_on_the_results": {"notes": ["In PBEsol+U the crystal relaxed again into space group R-3m. So a difference from a value for the ground state's structure may be partly the structure's."]}}, {"method": "PBEsol+U", "program": "VASP 6.6.1", "relaxed_again_from": "r²SCAN+U+rVV10", "calculation": "the dielectric response", "magnetic_order_of_its_ground_state": "antiferromagnetic", "qualified_as": {"static permittivity": "on the crystal relaxed again in that", "electronic permittivity": "on the crystal relaxed again in that", "refractive index": "of the electrons alone, at long wavelengths, on the crystal relaxed again in that", "birefringence": "of the electrons alone, at long wavelengths, on the crystal relaxed again in that; in size"}, "notes": ["VASP calculated the response to a field by perturbation theory, and the vibrations at Γ from displacements in PBEsol+U, for the crystal as our DFT code relaxed it, in its magnetic order."], "values": {"static permittivity": 5.94, "electronic permittivity": 3.43, "refractive index": 1.85, "birefringence": 0.302}, "details": {"static permittivity": "a mean over directions, with 6.83 along a, 7.83 across it in the plane of a and b, and 3.14 normal to that of the calculated C2/m cell", "electronic permittivity": "a mean over directions, with 3.75 along a, 3.81 across it in the plane of a and b, and 2.73 normal to that of the calculated C2/m cell", "refractive index": "a mean over directions, with 1.94 along a, 1.95 across it in the plane of a and b, and 1.65 normal to that of the calculated C2/m cell"}}, {"method": "r²SCAN+U+rVV10 with independent particles and r²SCAN+U+rVV10's gap", "program": "our DFT code", "structure_from": "r²SCAN+U+rVV10", "calculation": "an absorption spectrum", "magnetic_order_of_its_ground_state": "antiferromagnetic", "qualified_as": {"electronic permittivity": "a mean over directions"}, "values": {"electronic permittivity": 3.7}, "vCPU_hours": 0.91, "longest_run": "Our DFT code, r²SCAN+U+rVV10 single point with independent-particle optics (6 atoms, 324 k-points, 36 empty bands, spin-polarised): 3.2 min on 16 vCPUs (Intel Xeon)", "time_is_shared_with": ["r²SCAN+U+rVV10 with independent particles and r²SCAN+U+rVV10's gap, at 589 nm", "r²SCAN+U+rVV10 with independent particles and r²SCAN+U+rVV10's gap, at long wavelengths"]}, {"method": "r²SCAN+U+rVV10 with independent particles and r²SCAN+U+rVV10's gap, at 589 nm", "program": "our DFT code", "structure_from": "r²SCAN+U+rVV10", "calculation": "an absorption spectrum", "magnetic_order_of_its_ground_state": "antiferromagnetic", "qualified_as": {"refractive index": "a mean over directions", "birefringence": "in size"}, "values": {"refractive index": 1.97, "birefringence": 0.106}, "vCPU_hours": 0.91, "longest_run": "Our DFT code, r²SCAN+U+rVV10 single point with independent-particle optics (6 atoms, 324 k-points, 36 empty bands, spin-polarised): 3.2 min on 16 vCPUs (Intel Xeon)", "time_is_shared_with": ["r²SCAN+U+rVV10 with independent particles and r²SCAN+U+rVV10's gap", "r²SCAN+U+rVV10 with independent particles and r²SCAN+U+rVV10's gap, at long wavelengths"]}, {"method": "r²SCAN+U+rVV10 with independent particles and r²SCAN+U+rVV10's gap, at long wavelengths", "program": "our DFT code", "structure_from": "r²SCAN+U+rVV10", "calculation": "an absorption spectrum", "magnetic_order_of_its_ground_state": "antiferromagnetic", "qualified_as": {"refractive index": "a mean over directions", "birefringence": "in size"}, "values": {"refractive index": 1.92, "birefringence": 0.0899}, "vCPU_hours": 0.91, "longest_run": "Our DFT code, r²SCAN+U+rVV10 single point with independent-particle optics (6 atoms, 324 k-points, 36 empty bands, spin-polarised): 3.2 min on 16 vCPUs (Intel Xeon)", "time_is_shared_with": ["r²SCAN+U+rVV10 with independent particles and r²SCAN+U+rVV10's gap", "r²SCAN+U+rVV10 with independent particles and r²SCAN+U+rVV10's gap, at 589 nm"]}, {"method": "r²SCAN+U+rVV10, with HSE06's ε∞", "program": "our DFT code", "structure_from": "r²SCAN+U+rVV10", "calculation": "the dielectric response", "magnetic_order_of_its_ground_state": "antiferromagnetic", "values": {"static permittivity": 6.1}, "details": {"static permittivity": "a mean over directions, with 6.85 along a, 7.91 across it in the plane of a and b, and 3.56 normal to that of the calculated C2/m cell"}, "vCPU_hours": 13, "longest_run": "Our DFT code, HSE06 DFPT permittivity and Born charges with their ground state (6 atoms, 36 k-points, 144-point k-mesh for the field's response in a reduced basis, 240-point k-mesh for the sum of the electric susceptibility, 16-point k-mesh for the exact exchange in that response, spin-polarised): 21 min on 32 vCPUs (Intel Xeon)", "time_is_shared_with": ["HSE06"]}], "hybrid functionals": [{"method": "HSE06", "program": "our DFT code", "structure_from": "r²SCAN+U+rVV10", "calculation": "the dielectric response", "magnetic_order_of_its_ground_state": "antiferromagnetic", "qualified_as": {"electronic permittivity": "on the structure from r²SCAN+U+rVV10", "refractive index": "on the structure from r²SCAN+U+rVV10, of the electrons alone, at long wavelengths", "birefringence": "on the structure from r²SCAN+U+rVV10, of the electrons alone, at long wavelengths; in size"}, "values": {"electronic permittivity": 3.34, "refractive index": 1.83, "birefringence": 0.197}, "details": {"electronic permittivity": "a mean over directions, with 3.52 along a, 3.61 across it in the plane of a and b, and 2.9 normal to that of the calculated C2/m cell", "refractive index": "a mean over directions, with 1.88 along a, 1.9 across it in the plane of a and b, and 1.7 normal to that of the calculated C2/m cell"}, "vCPU_hours": 12, "longest_run": "Our DFT code, HSE06 DFPT permittivity and Born charges with their ground state (6 atoms, 36 k-points, 144-point k-mesh for the field's response in a reduced basis, 240-point k-mesh for the sum of the electric susceptibility, 16-point k-mesh for the exact exchange in that response, spin-polarised): 21 min on 32 vCPUs (Intel Xeon)", "time_is_shared_with": ["r²SCAN+U+rVV10, with HSE06's ε∞"]}, {"method": "HSE06", "program": "our DFT code", "structure_from": "HSE06", "calculation": "the dielectric response", "magnetic_order_of_its_ground_state": "antiferromagnetic, undecided", "qualified_as": {"refractive index": "of the electrons alone, at long wavelengths", "birefringence": "of the electrons alone, at long wavelengths; in size"}, "values": {"static permittivity": 5.59, "electronic permittivity": 2.94, "refractive index": 1.71, "birefringence": 0.256}, "details": {"static permittivity": "a mean over directions, with 7 along a and 2.77 along c of the calculated R-3m cell", "electronic permittivity": "a mean over directions, with 3.22 along a and 2.37 along c of the calculated R-3m cell", "refractive index": "a mean over directions, with 1.79 along a and 1.54 along c of the calculated R-3m cell"}, "vCPU_hours": 49, "longest_run": "Our DFT code, HSE06 DFPT Γ-point phonons with their ground state (12 atoms, 20 k-points, spin-polarised): 64 min on 32 vCPUs (AMD EPYC)"}, {"method": "HSE06", "program": "our DFT code", "structure_from": "r²SCAN+D4", "calculation": "the dielectric response", "magnetic_order_of_its_ground_state": "antiferromagnetic, undecided", "qualified_as": {"electronic permittivity": "on the structure from r²SCAN+D4", "refractive index": "on the structure from r²SCAN+D4, of the electrons alone, at long wavelengths", "birefringence": "on the structure from r²SCAN+D4, of the electrons alone, at long wavelengths; in size"}, "values": {"electronic permittivity": 3.35, "refractive index": 1.83, "birefringence": 0.197}, "details": {"electronic permittivity": "a mean over directions, with 3.58 along a and 2.87 along c of the calculated R-3m cell", "refractive index": "a mean over directions, with 1.89 along a and 1.7 along c of the calculated R-3m cell"}, "vCPU_hours": 10, "longest_run": "Our DFT code, HSE06 DFPT permittivity and Born charges with their ground state (12 atoms, 36 k-points, spin-polarised): 15 min on 32 vCPUs (Intel Xeon)", "time_is_shared_with": ["r²SCAN+D4, with HSE06's ε∞"]}, {"method": "HSE06+D3", "program": "our DFT code", "structure_from": "HSE06+D3", "calculation": "the dielectric response", "magnetic_order_of_its_ground_state": "antiferromagnetic, undecided", "qualified_as": {"refractive index": "of the electrons alone, at long wavelengths", "birefringence": "of the electrons alone, at long wavelengths; in size"}, "caution": "Some of these results are doubtful; see the notes after them.", "values": {"static permittivity": 6.21, "electronic permittivity": 3.41, "refractive index": 1.85, "birefringence": 0.183}, "details": {"static permittivity": "a mean over directions, with 7.47 along a and 3.68 along c of the calculated R-3m cell", "electronic permittivity": "a mean over directions, with 3.63 along a and 2.97 along c of the calculated R-3m cell", "refractive index": "a mean over directions, with 1.91 along a and 1.72 along c of the calculated R-3m cell"}, "vCPU_hours": 56, "longest_run": "Our DFT code, HSE06+D3 DFPT Γ-point phonons with their ground state (12 atoms, 20 k-points, spin-polarised): 86 min on 32 vCPUs (Intel Xeon)", "notes_on_the_results": {"notes": ["D3's coefficients change steeply with this crystal's size, which may have given it a false cell, energy, modulus or magnetic order."]}}, {"method": "HSEsol", "program": "our DFT code", "structure_from": "HSEsol", "calculation": "the dielectric response", "magnetic_order_of_its_ground_state": "antiferromagnetic, undecided", "qualified_as": {"refractive index": "of the electrons alone, at long wavelengths", "birefringence": "of the electrons alone, at long wavelengths; in size"}, "values": {"static permittivity": 5.69, "electronic permittivity": 3.19, "refractive index": 1.79, "birefringence": 0.248}, "details": {"static permittivity": "a mean over directions, with 7 along a and 3.07 along c of the calculated R-3m cell", "electronic permittivity": "a mean over directions, with 3.48 along a and 2.61 along c of the calculated R-3m cell", "refractive index": "a mean over directions, with 1.86 along a and 1.62 along c of the calculated R-3m cell"}, "vCPU_hours": 43, "longest_run": "Our DFT code, HSEsol DFPT Γ-point phonons with their ground state (12 atoms, 20 k-points, spin-polarised): 57 min on 32 vCPUs (Intel Xeon)"}, {"method": "PBE0", "program": "our DFT code", "structure_from": "PBE0", "calculation": "the dielectric response", "magnetic_order_of_its_ground_state": "antiferromagnetic, undecided", "qualified_as": {"refractive index": "of the electrons alone, at long wavelengths", "birefringence": "of the electrons alone, at long wavelengths; in size"}, "values": {"static permittivity": 5.59, "electronic permittivity": 2.93, "refractive index": 1.71, "birefringence": 0.254}, "details": {"static permittivity": "a mean over directions, with 7 along a and 2.76 along c of the calculated R-3m cell", "electronic permittivity": "a mean over directions, with 3.21 along a and 2.36 along c of the calculated R-3m cell", "refractive index": "a mean over directions, with 1.79 along a and 1.54 along c of the calculated R-3m cell"}, "vCPU_hours": 72, "longest_run": "Our DFT code, PBE0 DFPT Γ-point phonons with their ground state (12 atoms, 20 k-points, spin-polarised): 97 min on 32 vCPUs (Intel Xeon)"}, {"method": "r²SCAN+U+rVV10 with independent particles and HSE06's gap", "program": "our DFT code", "structure_from": "r²SCAN+U+rVV10", "calculation": "an absorption spectrum", "magnetic_order_of_its_ground_state": "antiferromagnetic", "qualified_as": {"electronic permittivity": "a mean over directions"}, "values": {"electronic permittivity": 3.58}, "vCPU_hours": 1.6, "longest_run": "Our DFT code, HSE06 single point with band energies (6 atoms, 60 k-points, bands at 5 k-points, spin-polarised): 3.2 min on 16 vCPUs (AMD EPYC)", "time_is_shared_with": ["r²SCAN+U+rVV10 with independent particles and HSE06's gap, at 589 nm", "r²SCAN+U+rVV10 with independent particles and HSE06's gap, at long wavelengths"]}, {"method": "r²SCAN+U+rVV10 with independent particles and HSE06's gap, at 589 nm", "program": "our DFT code", "structure_from": "r²SCAN+U+rVV10", "calculation": "an absorption spectrum", "magnetic_order_of_its_ground_state": "antiferromagnetic", "qualified_as": {"refractive index": "a mean over directions", "birefringence": "in size"}, "values": {"refractive index": 1.93, "birefringence": 0.0966}, "vCPU_hours": 1.6, "longest_run": "Our DFT code, HSE06 single point with band energies (6 atoms, 60 k-points, bands at 5 k-points, spin-polarised): 3.2 min on 16 vCPUs (AMD EPYC)", "time_is_shared_with": ["r²SCAN+U+rVV10 with independent particles and HSE06's gap", "r²SCAN+U+rVV10 with independent particles and HSE06's gap, at long wavelengths"]}, {"method": "r²SCAN+U+rVV10 with independent particles and HSE06's gap, at long wavelengths", "program": "our DFT code", "structure_from": "r²SCAN+U+rVV10", "calculation": "an absorption spectrum", "magnetic_order_of_its_ground_state": "antiferromagnetic", "qualified_as": {"refractive index": "a mean over directions", "birefringence": "in size"}, "values": {"refractive index": 1.89, "birefringence": 0.0847}, "vCPU_hours": 1.6, "longest_run": "Our DFT code, HSE06 single point with band energies (6 atoms, 60 k-points, bands at 5 k-points, spin-polarised): 3.2 min on 16 vCPUs (AMD EPYC)", "time_is_shared_with": ["r²SCAN+U+rVV10 with independent particles and HSE06's gap", "r²SCAN+U+rVV10 with independent particles and HSE06's gap, at 589 nm"]}], "GW and the Bethe–Salpeter equation": [{"method": "r²SCAN+U+rVV10 with independent particles and G₀W₀'s gap", "program": "Our DFT code; VASP 6.6.1", "structure_from": "r²SCAN+U+rVV10", "calculation": "an absorption spectrum", "magnetic_order_of_its_ground_state": "antiferromagnetic", "qualified_as": {"electronic permittivity": "a mean over directions", "refractive index": "at long wavelengths; a mean over directions", "birefringence": "at long wavelengths; in size"}, "notes": ["A shift to G₀W₀'s gap, with no excitons to draw the absorption back down, tends to make the index and its dispersion too low, most where the gap is wide."], "values": {"electronic permittivity": 3.87, "refractive index": 1.97, "birefringence": 0.0979}}]}, "without_a_value": [{"methods": ["the dielectric response, on B3LYP in our DFT code"], "why": "It ran, and gave no value of this that we count. Its report says: Permittivity: no result. Its electrons found their state only from a start with a U, so the response's own runs could settle in another."}, {"methods": ["the dielectric response, on r²SCANh in our DFT code", "the dielectric response, on r²SCAN0 in our DFT code", "the dielectric response, on r²SCAN+rVV10 in our DFT code", "the dielectric response, on r²SCAN+D3 in our DFT code", "the dielectric response, on PBE+U in our DFT code"], "why": "It gave no result. The electrons, or their response, did not reach self-consistency."}, {"methods": ["the dielectric response, on LDA in our DFT code"], "why": "Our set-up doesn't run it: A permittivity needs an insulator, and this crystal has no gap, or almost none. That goes by its ground state in LDA, and not by the real crystal."}, {"methods": ["the dielectric response, on PBEsol in our DFT code"], "why": "Our set-up doesn't run it: A permittivity needs an insulator, and this crystal has no gap, or almost none. That goes by its ground state in PBEsol, and not by the real crystal."}, {"methods": ["the dielectric response, on RPBE in our DFT code"], "why": "Our set-up doesn't run it: A permittivity needs an insulator, and this crystal has no gap, or almost none. That goes by its ground state in RPBE, and not by the real crystal."}, {"methods": ["the dielectric response, on revPBE in our DFT code"], "why": "Our set-up doesn't run it: A permittivity needs an insulator, and this crystal has no gap, or almost none. That goes by its ground state in revPBE, and not by the real crystal."}, {"methods": ["the dielectric response, on BLYP in our DFT code"], "why": "Our set-up doesn't run it: A permittivity needs an insulator, and this crystal has no gap, or almost none. That goes by its ground state in BLYP, and not by the real crystal."}, {"methods": ["the dielectric response, on revPBE+D3 in our DFT code"], "why": "Our set-up doesn't run it: A permittivity needs an insulator, and this crystal has no gap, or almost none. That goes by its ground state in revPBE+D3, and not by the real crystal."}, {"methods": ["the dielectric response, on r²SCAN in our DFT code"], "why": "It gave no result. The electrons settled in another state."}, {"methods": ["the dielectric response, on PBE in our DFT code"], "why": "Our set-up doesn't run it: A permittivity needs an insulator, and this crystal has no gap, or almost none. That goes by its ground state in PBE, and not by the real crystal."}, {"methods": ["the dielectric response, on PBE+D3 in our DFT code"], "why": "Our set-up doesn't run it: A permittivity needs an insulator, and this crystal has no gap, or almost none. That goes by its ground state in PBE+D3, and not by the real crystal."}, {"methods": ["the electrons' response (functional: pbesol)"], "why": "It ran, and gave no value of this that we count. Its report says: Electronic permittivity: no result. In PBEsol this magnet came out with no gap, or almost none. Its states weren't searched in that functional, so that needn't be the lowest."}, {"methods": ["the electrons' response (functional: r2scan)"], "why": "Our set-up doesn't run it: The response to a field isn't set up here in r²SCAN for a magnet."}], "notes_on_the_results": {"notes_on_several_methods": [{"methods": ["PBEsol+U", "r²SCAN+U+rVV10 with independent particles and r²SCAN+U+rVV10's gap", "r²SCAN+U+rVV10 with independent particles and r²SCAN+U+rVV10's gap, at 589 nm", "r²SCAN+U+rVV10 with independent particles and r²SCAN+U+rVV10's gap, at long wavelengths", "r²SCAN+U+rVV10, with HSE06's ε∞", "HSE06 in our DFT code, on the structure from r²SCAN+U+rVV10", "r²SCAN+U+rVV10 with independent particles and HSE06's gap", "r²SCAN+U+rVV10 with independent particles and HSE06's gap, at 589 nm", "r²SCAN+U+rVV10 with independent particles and HSE06's gap, at long wavelengths", "r²SCAN+U+rVV10 with independent particles and G₀W₀'s gap"], "note": "Its relaxed structure has space group C2/m."}]}}